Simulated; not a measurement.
{"formula": "Cs3NaAg2H6", "space_group": "P-3m1", "property": "orbital make-up of the electronic states", "method": {"name": "r²SCAN, with Löwdin's projections of the states", "program": "our DFT code", "known_error": "In our tests on 61 crystals, our DFT code and VASP agreed within 0.05 eV on a centre and 1 point on a share nine times in ten, but another choice of orbitals often changes a share by 10 to 60% of itself, and typically moves a centre by 0.1 eV, or by 0.3 for an early metal's d and 0.7 for a metal's p."}, "notes": ["Our DFT code projects the states on free atoms' orbitals, made orthogonal by Löwdin's method, and our own script averages over energy, so counts and shares are approximate.", "A shell's centre is the mean energy of the middle 80% of its filled states, over all its element's atoms, and its marks are the means around their 10% and 90% points. Its count includes its share of the bonds, so a formally empty shell has one too.", "Energies are from the valence-band top, and states are counted down to −12 eV, or −17 for Cs 5p. A shell may have gaps between its marks, so its centre is a mean and needn't be a level. Weight in a distant band can pull a mark far out, and the centre too.", "The shares of the highest filled and the lowest empty state are means over any states that are degenerate with them. Those within 0.3 eV can differ, since a flatter band nearby can outweigh that state.", "The empty d shell of Cs isn't projected on, so the other atoms' shares take in part of that weight.", "These states are calculated without spin–orbit coupling, which would split Cs 5p.", "The remaining notes are on the crystal's structure and ground state.", "The gap in r²SCAN is typically 20 to 30% too narrow, by our tests."], "caution": "Some of these results are doubtful; see the notes after them.", "values": {"filled_shells": {"Cs 5p": {"electrons_per_atom": 6.0, "centre_eV": -8.45, "lower_mark_eV": -8.8, "upper_mark_eV": -8.1}, "Ag 4d": {"electrons_per_atom": 9.9, "centre_eV": -3.27, "lower_mark_eV": -4.1, "upper_mark_eV": -1.4}, "H 1s": {"electrons_per_atom": 1.5, "centre_eV": -1.94, "lower_mark_eV": -4.1, "upper_mark_eV": -0.2}}, "shares_within_0.3_eV_of_the_valence_band_top_percent": {"H 1s": 68, "Ag 4d": 23, "the rest": 9}, "shares_within_0.3_eV_of_the_conduction_band_bottom_percent": {"H 1s": 11, "Ag 4d": 1, "the rest": 88}, "shares_of_the_highest_filled_state_percent": {"H 1s": 71, "Ag 4d": 22, "the rest": 7}, "shares_of_the_lowest_empty_state_percent": {"H 1s": 9, "Ag 4d": 1, "the rest": 90}}, "structure": {"cell": {"a": 6.533, "c": 7.703}, "sites": [["Cs", "1a", 0, 0, 0], ["Cs", "2d", "1/3", "2/3", 0.2882], ["Na", "1b", 0, 0, 0.5], ["Ag", "2d", "1/3", "2/3", 0.713], ["H", "6i", 0.1753, 0.8247, 0.7024]], "relaxed_in": "r²SCAN", "starting_structure": "a calculated one from the Alexandria database"}, "ground_state": {"method": "r²SCAN", "program": "our DFT code", "energy_above_hull_meV_per_atom": 29, "magnetic_order": "none"}, "notes_on_the_results": {"notes": ["The highest energy at which Cs 5p holds most of the states is −8.09 eV, and the next band begins 3.50 eV above that.", "The rest of the states lies in shells that aren't named, such as most elements' outer s, or in no orbital, as between the atoms. At the conduction-band bottom it is so large that the named shells are a poor description. Most metals' empty p shells aren't projected on, so their neighbours' counts and shares take in part of that weight."]}, "run_times": {"this_property": ["Our DFT code, r²SCAN single point with density of states (12 atoms, 100 k-points, 800-point k-mesh for the density of states): 17 s on 16 vCPUs (Intel Xeon)."]}}